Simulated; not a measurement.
{"formula": "Na6MnS4", "space_group": "P6_3mc", "property": "electronic permittivity and Born charges", "method": {"name": "HSE06 perturbation theory, with the ions held, on the structure from r²SCAN, in its magnetic order and averaged over that order's domains", "program": "dft", "known_error": "In our tests of HSE06 on 15 magnetic insulators, beside four in which it gave no value or didn't finish, the electronic permittivity was typically 6% from the measured one, and no crystal's mean error was much over 10%, except in two compounds of Eu, whose values were 20 and 51% too high."}, "notes": ["The indices and the reflectance, at normal incidence, hold well below the gap and above the vibrations, and the polarisability is by Clausius and Mossotti's relation. A single permittivity is a mean over directions, and the single index and the reflectance follow from the mean electronic permittivity. The principal indices are listed lowest first, and the birefringence is their spread.", "Tensors have x along a and y in the plane of a and b, and a Born tensor is that of the atom at its site's listed position, with a row for each direction of the field. An element's sites are numbered in the structure's order.", "The structure's stability wasn't tested in HSE06.", "The remaining notes are on the crystal's structure and ground state.", "r²SCAN can choose the wrong magnetic order, or give one to a crystal that really has none."], "caution": "Some of these results are doubtful; see the notes after them.", "structure": {"cell": {"a": 8.956, "c": 6.919}, "sites": [["Na", "6c", 0.1464, 0.8536, 0], ["Na", "6c", 0.4679, 0.5321, 0.3312], ["Mn", "2b", "1/3", "2/3", 0.7137], ["S", "2b", "1/3", "2/3", 0.0617], ["S", "6c", 0.1862, 0.8138, 0.6049]], "relaxed_in": "r²SCAN", "starting_structure": "a measured one from the Crystallography Open Database"}, "values": {"electronic_permittivity": 3.55, "refractive_index": 1.88, "principal_refractive_indices": [1.878, 1.878, 1.895], "birefringence": 0.018, "reflectance_below_the_gap": 0.094, "electronic_polarisability_Å3_per_formula_unit": 26.3, "electronic_permittivity_tensor": [[3.53, 0, 0], [0, 3.53, 0], [0, 0, 3.59]], "born_charges_e": [{"site": "Na1", "mean": 1.04, "tensor": [[1.0, 0.13, -0.07], [0.13, 1.15, 0.04], [-0.13, 0.08, 0.97]]}, {"site": "Na2", "mean": 1.08, "tensor": [[1.15, -0.2, -0.15], [-0.2, 0.92, 0.08], [-0.05, 0.03, 1.16]]}, {"site": "Mn", "mean": 1.47, "tensor": [[1.41, 0, 0], [0, 1.41, 0], [0, 0, 1.59]]}, {"site": "S1", "mean": -1.97, "tensor": [[-1.7, 0, 0], [0, -1.7, 0], [0, 0, -2.51]]}, {"site": "S2", "mean": -1.95, "tensor": [[-2.08, 0.11, -0.21], [0.11, -1.95, 0.12], [-0.16, 0.09, -1.82]]}]}, "ground_state": {"method": "r²SCAN", "program": "dft", "energy_above_hull_meV_per_atom": 0, "magnetic_order": "antiferromagnetic"}, "notes_on_the_results": {"notes": ["Those differ slightly, which adds to the error of any difference between the runs, and can by itself fail a check.", "The field's k-mesh was a little too coarse. So HSE06's response is corrected by half of the change that PBEsol+U shows from that mesh to a converged one, since HSE06's electronic permittivity changed by about that share in our tests. Uncorrected, the mean electronic permittivity is 3.52.", "The remaining notes are on the crystal's structure and ground state.", "Learned potentials relaxed some other structures of this formula and put them higher, and DFT didn't calculate them, so one may still be lower.", "Without a U, the gap in r²SCAN of a compound with moments on an open d shell can be several times too narrow."]}, "run_times": {"this_property": ["HSE06 single point (44 atoms, 8 k-points, spin-polarised): 2.6 min on 16 vCPUs (AMD EPYC).", "HSE06 DFPT permittivity and Born charges with their ground state (44 atoms, 8 k-points, spin-polarised): 1.9 h on 32 vCPUs (AMD EPYC).", "PBEsol+U single point, 2 runs (44 atoms, spin-polarised): 24 s (16 k-points) and 49 s (45 k-points) on 16 vCPUs (AMD EPYC).", "PBEsol+U single point with band energies, 2 runs (44 atoms, 45 k-points, spin-polarised): 72 s (bands at 11 k-points) and 2.3 min (bands at 50 k-points) on 16 vCPUs (AMD EPYC).", "PBEsol+U DFPT permittivity and Born charges with their ground state (44 atoms, 8 k-points, spin-polarised): 8.8 min on 16 vCPUs (AMD EPYC).", "PBEsol+U DFPT permittivity and Born charges with their ground state (44 atoms, 3×3×3 k-mesh, further k-points of its own for the field's response, spin-polarised): 6.1 min on 16 vCPUs (AMD EPYC).", "Together these used 66 vCPU-hours."]}}